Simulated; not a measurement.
{"formula": "Sr2Pt3GaSn4", "space_group": "P-4m2", "property": "plasma frequency and Fermi velocity", "method": {"name": "r²SCAN", "program": "The DFT code and BoltzTraP2 26.3.1", "known_error": "In our tests on 28 metals, its plasma frequencies missed the measured ones by 13% in the median and were mostly too high, most of all in the magnets Fe and FeSn, at 1.7 and 2.6 times the measured."}, "notes": ["BoltzTraP2 interpolated the bands from 594 irreducible k-points. The sums over the Fermi surface are at 300 K, without spin–orbit coupling. The plasma frequency is Drude's, unscreened. All electrons are taken to have one mean free path λ, which isn't calculated. Correlations that make electrons heavier are left out."], "structure": {"cell": {"a": 4.63, "c": 10.952}, "sites": [["Sr", "2g", 0, 0.5, 0.2464], ["Pt", "1a", 0, 0, 0], ["Pt", "2g", 0, 0.5, 0.6245], ["Ga", "1b", 0.5, 0.5, 0], ["Sn", "1c", 0.5, 0.5, 0.5], ["Sn", "1d", 0, 0, 0.5], ["Sn", "2g", 0, 0.5, 0.8655]], "relaxed_in": "r²SCAN", "starting_structure": "a calculated one from the Alexandria database"}, "values": {"plasma_frequency_eV": 4.82, "rms_fermi_velocity_1e5_m_per_s": 7.57, "resistivity_times_mean_free_path_1e-16_ohm_m2": 16.5, "lowest_plasma_frequency_eV": 3.45, "highest_plasma_frequency_eV": 5.38, "resistivity_times_mean_free_path_along_best_axis_1e-16_ohm_m2": 13.5, "resistivity_times_mean_free_path_along_worst_axis_1e-16_ohm_m2": 29.8}, "ground_state": {"method": "r²SCAN", "program": "dft", "energy_above_hull_meV_per_atom": 39, "magnetic_order": "none"}, "notes_on_the_results": {"notes": ["The plasma frequency is 5.38 eV in the ab plane and 3.45 along c, with a root mean square of 4.82. On their own k-mesh, these sums have 0.36 states per eV and atom at the Fermi level.", "The resistivity times λ is 13.5 × 10⁻¹⁶ Ω m² in the ab plane and 29.8 along c, with a harmonic mean of 16.5."]}, "run_times": {"this_property": ["r²SCAN single point with band energies (10 atoms, 196 k-points, bands at 40 k-points): 27 s on 4 vCPUs (AMD EPYC).", "r²SCAN single point with band energies, 6 runs (10 atoms, 196 k-points): from 11 s (bands at 98 k-points) to 47 s (bands at 320 k-points) on 16 vCPUs (AMD EPYC), summing to 3.1 min.", "BoltzTraP2, band interpolation and Boltzmann transport, 4 runs (10 atoms): from 4 s (5 bands, 40 irreducible k-points) to 8 s (6 bands, 594 irreducible k-points) on 4 vCPUs (AMD EPYC), summing to 23 s.", "Together these used 54 vCPU-minutes."]}}